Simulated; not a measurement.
{"formula": "HfSbS4", "space_group": "C2/m", "property": "lattice thermal conductivity", "of": {"temperature_K": 300}, "method": {"name": "harmonic phonons by finite displacements in r²SCAN+rVV10", "program": "Our DFT code for the forces and phonopy 4.13 for the interpolation, with our own scripts for the force constants and sums", "known_error": "In our tests of r²SCAN, 11 of 136 crystals with a measured structure had an imaginary mode, and in 7 crystals whose lowest mode was at 20i to 73i cm⁻¹, VASP's lay within 9 cm⁻¹ of it."}, "notes": ["The electrons are smeared by 0.15 eV, which weakens any anomaly that comes from the Fermi surface.", "In a metal an imaginary mode can depend on the functional: in our test on a compound without moments, one of about 70i cm⁻¹ in r²SCAN was a real 75 in PBEsol.", "The k-points can move a metal's low modes far: in our tests a denser mesh raised one by half in one metal, and made a large imaginary one real in another.", "Wavevectors q are in the reciprocal axes of the conventional cell.", "The values leave out spin–orbit coupling."], "caution": "Some of these results are doubtful; see the notes after them.", "structure": {"cell": {"a": 13.435, "b": 3.652, "c": 6.484, "beta": 118.87}, "sites": [["Hf", "2a", 0, 0, 0], ["Sb", "2d", 0, 0.5, 0.5], ["S", "4i", 0.1251, 0, 0.8031], ["S", "4i", 0.3787, 0, 0.7145]], "relaxed_in": "r²SCAN+rVV10", "starting_structure": "a calculated one from the Alexandria database"}, "values": {"conductivity_W_per_m_K": null}, "ground_state": {"method": "r²SCAN+rVV10", "program": "our DFT code", "energy_above_hull_meV_per_atom": 73, "magnetic_order": "none"}, "notes_on_the_results": {"notes": ["No conductivity was calculated, since the Boltzmann equation needs every phonon to be real.", "The imaginary modes weren't calculated again with more k-points, although too few can make one where the bands are steep.", "There are imaginary modes at 2 of the 6 wavevectors that were calculated. The lowest calculated mode is 86i cm⁻¹ at q = (1/2, 1/2, 0). It has 89% of its kinetic energy on S and 11% on Hf. S moves furthest. So the crystal, as calculated, would distort at 0 K, unless zero-point motion prevents it. Heat can make such a structure stable, which harmonic phonons can't show."]}, "run_times": {"this_property": ["Our DFT code, r²SCAN+rVV10 single point, 58 runs: from 6 s (6 atoms, 768 k-points) to 78 s (12 atoms, 384 k-points) on 16 vCPUs, summing to 39 min.", "phonopy, phonon spectrum and thermal properties from given force constants (6 atoms): 2 s on 4 vCPUs (AMD EPYC).", "phonopy, phonon density of states from given force constants (6 atoms): 1 s on 4 vCPUs (AMD EPYC).", "Together these used 10 vCPU-hours."]}}